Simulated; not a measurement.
{"formula": "CuMn2O4", "space_group": "Imma", "property": "band gap", "method": {"name": "HSE06, without phonons or spin–orbit coupling", "program": "dft", "known_error": "In our tests on 44 magnetic insulators of 3d metals, HSE06 missed the measured gap, mostly an edge of absorption, by 0.7 eV on average, and was usually too wide."}, "notes": ["The least direct gap is taken within one spin.", "HSE06 can hold up moments and open a false gap in a compound that is really a metal, as many with one d electron or a mixed valence are.", "Coordinates of k are in the reciprocal axes of the conventional cell.", "The remaining notes are on the crystal's structure and ground state.", "r²SCAN binds monovalent Cu in oxides too weakly against divalent Cu and the metal, by about 0.1 eV for each Cu atom in our test against measurement. So it makes Cu₂O unstable against CuO and Cu, though the real one is stable.", "r²SCAN+U can choose the wrong magnetic order, or give one to a crystal that really has none."], "caution": "The crystal's structure or ground state is in some doubt; see the notes after the results.", "structure": {"cell": {"a": 5.7, "b": 5.774, "c": 9.13}, "sites": [["Cu", "4c", 0.25, 0.25, 0.25], ["Mn", "4a", 0, 0, 0], ["Mn", "4e", 0, 0.25, 0.649], ["O", "8h", 0, 0.0232, 0.2117], ["O", "8i", 0.2231, 0.25, 0.9901]], "relaxed_in": "r²SCAN+U (U = 1.7 eV on Mn)", "starting_structure": "a calculated one from the Materials Project"}, "values": {"band_gap_eV": 1.53, "gap_type": "indirect", "valence_top_at": "Γ", "conduction_bottom_at": "zone-boundary point k = (0, 0, 1)", "least_direct_gap_eV": 1.97, "least_direct_gap_at": "zone-boundary point k = (0, 0, 1)", "sizes_of_the_largest_moments_within_atomic_spheres_μB": {"Mn": 4.01, "Cu": 0.72, "O": 0.12}}, "ground_state": {"method": "r²SCAN+U", "program": "dft", "energy_above_hull_meV_per_atom": 37, "band_gap_eV": 0.21, "magnetic_order": "ferrimagnetic"}, "notes_on_the_results": {"notes": ["Both edges belong to the majority spin.", "The remaining notes are on the crystal's structure and ground state.", "Another structure of this formula, one from the Materials Project in space group Imma too but with its atoms arranged differently, lies 8 meV per atom below the crystal."]}, "run_times": {"this_property": ["HSE06 single point with band energies, 2 runs (14 atoms, 48 k-points, spin-polarised): 37 s (bands at 4 k-points) and 54 s (bands at 5 k-points) on 16 vCPUs (Intel Xeon)."]}}